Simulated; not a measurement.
{"formula": "SrAl2S4", "space_group": "Fddd", "property": "lattice thermal conductivity", "of": {"temperature_K": 300}, "method": {"name": "the phonons' Boltzmann equation with three-phonon, four-phonon and isotope scattering, and wave-like tunnelling between branches, on forces from r²SCAN", "program": "The DFT code, phono3py 4.13 and FourPhonon 1.3, with our own scripts for the force constants", "known_error": "In our test of r²SCAN near 300 K on 44 crystals that are bonded in three dimensions, it lay typically 13% above single crystals' measured values and 50% above polycrystals', and one in ten was off by a factor of 2."}, "notes": ["The crystal is taken as perfectly ordered, and any mixing of its elements on one kind of site, as in a solid solution, would usually lower the conductivity, and greatly if their masses differ widely.", "The conductivity is a mean over directions, for the perfect lattice as it is at 0 K, whether or not that survives to this temperature.", "The force constants were fitted to the forces in 36 randomly displaced supercells, with Born charges found by perturbation theory with r²SCAN.", "The strongest bonds set the cubic forces' share, which says little of a loosely held atom.", "The carriers' medians are weighted by the heat that each mode carries, and that of the free path needn't be the product of the other two. These medians follow whichever modes still carry the heat, so more scattering can raise them.", "The carriers' speed along a direction is only its part that way, and the figures that name no direction are of the mean.", "Branches are counted from the lowest at each wavevector.", "The phonons' mesh has 180 wavevectors, and a listed mode's share of the heat is that of all its equivalent wavevectors together. The modes nearest Γ also stand for the longer waves that the mesh misses, so their shares, and those of the lowest frequencies, depend on the mesh.", "Tunnelling between branches is in the conductivity, and is left out of the shares of the heat and of the medians.", "An element's sites are numbered in the order in which the structure lists them.", "Wavevectors q are in the reciprocal axes of the conventional cell.", "The remaining notes are on the crystal's structure and ground state.", "The gap in r²SCAN is typically 20 to 30% too narrow, by our tests."], "values": {"conductivity_W_per_m_K": 3.1, "conductivity_by_axis_W_per_m_K": {"a": 4.1, "b": 3.3, "c": 1.9}, "isotopically_pure_conductivity_W_per_m_K": 3.1, "conductivity_in_100_nm_grains_W_per_m_K": 2.0, "conductivity_by_axis_within_one_100_nm_grain_W_per_m_K": {"a": 2.6, "b": 2.3, "c": 1.1}, "frequency_below_which_heat_is_carried_in_100_nm_grains_cm-1": {"50%": 58, "90%": 235}, "percent_of_heat_by_the_lowest_three_branches_in_100_nm_grains": 50, "lattice_thermal_diffusivity_mm2_per_s": 2.0, "isochoric_heat_capacity_MJ_per_m3_K": 1.52, "heat_carriers": {"median_free_path_nm": 52, "median_speed_km_per_s": 2.8, "median_lifetime_ps": 17, "percent_of_heat_capacity_that_carries_half_the_heat": 0.43}, "heat_carriers_along_the_best_direction": {"median_speed_km_per_s": 2.2, "median_lifetime_ps": 17, "percent_of_heat_capacity_that_carries_half_the_heat": 0.24}, "heat_carriers_along_the_worst_direction": {"median_speed_km_per_s": 2.1, "median_lifetime_ps": 20, "percent_of_heat_capacity_that_carries_half_the_heat": 0.18}, "frequency_below_which_heat_is_carried_cm-1": {"50%": 40, "90%": 180}, "percent_of_heat_by_frequency_cm-1": {"0 to 50": 63, "50 to 100": 20, "100 to 150": 4, "150 to 200": 5, "200 to 250": 3, "250 to 300": 0, "over 300": 5}, "percent_of_heat_by_branch": {"1": 18, "2": 27, "3": 23, "4": 4, "5": 2, "6": 2, "7 to 168": 25}, "modes_that_carry_the_most_heat": [{"branch": 3, "at": "q = (1/5, 0, 0)", "equivalent_wavevectors": 2, "frequency_cm-1": 34, "speed_km_per_s": 6.0, "lifetime_ps": 61, "percent_of_heat": 5.4}, {"branch": 2, "at": "q = (1/5, 1/3, 0)", "equivalent_wavevectors": 4, "frequency_cm-1": 28, "speed_km_per_s": 3.5, "lifetime_ps": 58, "percent_of_heat": 3.0}, {"branch": 2, "at": "q = (1/5, 1/3, 1/3)", "equivalent_wavevectors": 8, "frequency_cm-1": 31, "speed_km_per_s": 3.3, "lifetime_ps": 36, "percent_of_heat": 2.9}, {"branch": 2, "at": "q = (1/5, 0, 1/3)", "equivalent_wavevectors": 4, "frequency_cm-1": 23, "speed_km_per_s": 3.0, "lifetime_ps": 79, "percent_of_heat": 2.9}, {"branch": 3, "at": "q = (1/5, 0, 1/3)", "equivalent_wavevectors": 4, "frequency_cm-1": 40, "speed_km_per_s": 5.3, "lifetime_ps": 25, "percent_of_heat": 2.8}, {"branch": 3, "at": "q = (0, 1/3, 0)", "equivalent_wavevectors": 2, "frequency_cm-1": 31, "speed_km_per_s": 5.7, "lifetime_ps": 34, "percent_of_heat": 2.6}, {"branch": 3, "at": "q = (0, 0, 1/3)", "equivalent_wavevectors": 2, "frequency_cm-1": 24, "speed_km_per_s": 4.6, "lifetime_ps": 50, "percent_of_heat": 2.4}, {"branch": 3, "at": "q = (1/5, 1/3, 1/3)", "equivalent_wavevectors": 8, "frequency_cm-1": 49, "speed_km_per_s": 5.0, "lifetime_ps": 12, "percent_of_heat": 2.2}], "heat_capacity_weighted_anharmonic_linewidth_percent_of_frequency": 1.4, "cubic_forces_at_classical_thermal_displacements_percent_of_harmonic": 16, "four_phonon_percent_of_heat_carrying_phonons_scattering": 5, "tunnelling_percent_of_conductivity": 15}, "structure": {"origin_choice": 2, "cell": {"a": 12.174, "b": 20.55, "c": 21.04}, "sites": [["Sr", "8a", 0.125, 0.125, 0.125], ["Sr", "8b", 0.125, 0.125, 0.625], ["Sr", "16g", 0.125, 0.125, 0.3736], ["Al", "32h", 0.084, 0.303, 0.2499], ["Al", "32h", 0.1219, 0.2627, 0.7504], ["S", "32h", 0.0007, 0, 0.9189], ["S", "32h", 0.0009, 0.2503, 0.6693], ["S", "32h", 0.0097, 0.3459, 0.4992], ["S", "32h", 0.014, 0.0747, 0.7507]], "relaxed_in": "r²SCAN", "starting_structure": "a calculated one from the Materials Project"}, "ground_state": {"method": "r²SCAN", "program": "dft", "energy_above_hull_meV_per_atom": 0, "magnetic_order": "none"}, "notes_on_the_results": {"notes": ["The conductivity would be 5% higher without four-phonon scattering, and 3% higher in the relaxation-time approximation.", "Our own correction for the longest sound waves, which phono3py's mesh samples poorly, gives 14% of the conductivity.", "The grains' walls are taken to scatter every phonon. The conductivity in grains includes 0.47 W/(m K) of tunnelling, which was calculated again with the walls' scattering added to the modes' widths. The values by axis within one grain include tunnelling.", "Tunnelling isn't calculated again for the mean values without four-phonon scattering and with one isotope of each element, but is held at 0.47 W/(m K).", "By the fitted force constants, the lowest optical mode at Γ is 70 cm⁻¹, with 83% of its kinetic energy on Sr (44% on Sr3 and 24% on Sr2) and 16% on S; and the lowest mode of the waves that double the cell, at the zone-boundary point q = (0, 0, 1), is 41 cm⁻¹, moving the atoms mostly along b, with 45% of its kinetic energy on S (12% on S3 and 11% on S4), 36% on Sr (18% on Sr3) and 19% on Al (10% on Al1). A mode can be low because its atoms are heavy, so these shares needn't show which atom is held most loosely.", "A separate calculation of its harmonic spectrum, by frozen waves, found no imaginary mode at its own wavevectors."]}, "run_times": {"this_property": ["Drawing of randomly displaced supercells: 7 s on 4 vCPUs (AMD EPYC).", "r²SCAN single point, 40 runs: from 25 s (168 atoms, 2 k-points) to 2.7 min (280 atoms, 4 k-points) on 16 vCPUs, summing to 39 min.", "r²SCAN DFPT permittivity and Born charges with their ground state (56 atoms, 2×2×2 k-mesh, further k-points of its own for the field's response): 71 s on 16 vCPUs (AMD EPYC).", "phono3py and FourPhonon, phonon Boltzmann transport with three-phonon scattering and randomly sampled four-phonon processes, after a fit of force constants to given forces (56 atoms, 180 three-phonon q-points): 41 min on 16 vCPUs (Intel Xeon).", "Together these used 22 vCPU-hours."]}}